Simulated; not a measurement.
{"formula": "ScCl", "space_group": "R-3m", "property": "magnetic ground state among collinear orders", "method": {"name": "r²SCAN+rVV10", "program": "dft", "known_error": "On oxides and halides that come out as metals without a U in our tests, it told rightly whether a magnet has a net moment or is an antiferromagnet in 25 of 44, and gave moments to 32 of 38 that have no magnetic order. Its competing phases and elements may have used one too. Put on one zero, their energies agreed within 0.13 meV per atom in nine of ten, but about one magnetic run in fifty ended in another state."}, "notes": ["The moments are spins alone, and a site's is that within a sphere whose radius is about 0.4 of its atom's shortest bond.", "Without a U, r²SCAN+rVV10 can turn an insulating oxide or halide with moments into a metal.", "r²SCAN+rVV10 can give a metal moments that are too large, or that the real one lacks, and can choose the wrong order."], "caution": "Some of these results are doubtful; see the notes after them.", "values": {"magnetic_order": "ferromagnetic", "kind_of_order_is_decided_in_this_method": false, "net_moment_μB_per_formula_unit": 0.85, "magnetisation_T": 0.22, "site_moments_μB": {"Sc": 0.39}, "spin_polarisation_at_fermi_level_percent": -75, "list_of_orders": [{"order": "parallel spins", "energy_meV_per_magnetic_atom": 0}, {"order": "spins opposed in none of the Sc–Sc pairs at 3.21 Å and all at 6.64 Å", "energy_meV_per_magnetic_atom": 1.1}, {"order": "spins opposed in 1/6 of the Sc–Sc pairs at 3.21 Å and 1/6 at 6.64 Å (0.3 μB on Sc)", "energy_meV_per_magnetic_atom": 9.2}, {"order": "spins opposed in all of the Sc–Sc pairs at 3.21 Å and all at 6.64 Å (0.2 μB on Sc)", "energy_meV_per_magnetic_atom": 25}]}, "structure": {"cell": {"a": 3.459, "c": 26.536}, "sites": [["Sc", "6c", 0, 0, 0.214], ["Cl", "6c", 0, 0, 0.3913]], "relaxed_in": "r²SCAN+rVV10", "starting_structure": "a calculated one from the Materials Project"}, "ground_state": {"method": "r²SCAN+rVV10", "program": "dft", "energy_above_hull_meV_per_atom": 0}, "notes_on_the_results": {"notes": ["By their coarse meshes of k-points, the list's energies can be several meV off.", "The polarisation is averaged over about 0.1 eV, and is negative since it favours the minority spin.", "The magnetic order is undecided, since the lowest states are too close to rank with confidence. One of them has opposed spins and no net moment, and the values are for another.", "This is the lowest state found from 15 collinear starts. The list's distances and energies, per Sc, are from rougher runs with fewer k-points, on the structure relaxed from parallel spins. With the two compared states relaxed and with the full k-points, the best other state lies 0.6 meV per Sc higher. The list leaves out further states, from +25 up.", "It isn't a half-metal: the minority spin has a gap of 0.84 eV, but the Fermi level lies 0.09 eV above it."]}}